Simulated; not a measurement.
{"formula": "GdBi4O8", "space_group": "Cm", "property": "magnetic ground state among collinear orders", "method": {"name": "r²SCAN", "program": "dft", "known_error": "On compounds whose moments are Gd's in our tests, it told rightly whether a magnet has a net moment or is an antiferromagnet in 74 of 88, and gave a net moment to 14 of the 68 antiferromagnets. Its competing phases and elements may have used one too. Put on one zero, their energies agreed within 0.13 meV per atom in nine of ten, but about one magnetic run in fifty ended in another state."}, "notes": ["The moments are spins alone, and a site's is that within a sphere whose radius is about 0.4 of its atom's shortest bond.", "A label such as Bi4 counts that element's sites, in the structure's order.", "The values with spin–orbit coupling rest on a further run, with no atom moved and the spins started along c. All the others leave it out.", "The ground state's two gaps alone don't show whether spin–orbit coupling has inverted the bands.", "Without a U, r²SCAN can turn an insulating oxide or halide with moments into a metal.", "r²SCAN can choose the wrong magnetic order in a metal."], "caution": "Some of these results are doubtful; see the notes after them.", "structure": {"cell": {"a": 13.499, "b": 3.713, "c": 9.882, "beta": 120.76}, "sites": [["Gd", "2a", 0, 0, 0], ["Bi", "2a", 0.1596, 0, 0.745], ["Bi", "2a", 0.3866, 0, 0.6293], ["Bi", "2a", 0.5451, 0, 0.359], ["Bi", "2a", 0.7721, 0, 0.1842], ["O", "2a", 0.1568, 0, 0.5128], ["O", "2a", 0.1887, 0, 0.0297], ["O", "2a", 0.3491, 0, 0.3372], ["O", "2a", 0.3925, 0, 0.8593], ["O", "2a", 0.5654, 0, 0.6393], ["O", "2a", 0.6041, 0, 0.1789], ["O", "2a", 0.9311, 0, 0.1724], ["O", "2a", 0.9808, 0, 0.7396]], "relaxed_in": "r²SCAN", "starting_structure": "a calculated one from the Materials Project"}, "values": {"magnetic_order": "antiferromagnetic", "kind_of_order_is_decided_in_this_method": false, "net_moment_μB_per_formula_unit": 0.0, "site_moments_μB": {"Gd": [6.86, -6.86], "Bi4": [0.03, -0.03], "O6": [0.04, -0.04], "O7": [0.05, -0.05]}, "with_spin_orbit": {"sizes_of_spin_moments_μB": {"Gd": 6.83}}, "without_it_on_the_same_k_points": {"sizes_of_spin_moments_μB": {"Gd": 6.86}}, "list_of_orders": [{"order": "the ground state's order (spins opposed in all of the Gd–Gd pairs at 3.71 Å, half at 7.00 Å and half at 8.86 Å)", "energy_meV_per_magnetic_atom": -3.5}, {"order": "spins opposed in none of the Gd–Gd pairs at 3.71 Å, all at 7.00 Å and all at 8.86 Å", "energy_meV_per_magnetic_atom": -0.2}, {"order": "spins opposed in none of the Gd–Gd pairs at 3.71 Å, all at 7.00 Å and none at 8.86 Å", "energy_meV_per_magnetic_atom": -0.1}, {"order": "spins opposed in none of the Gd–Gd pairs at 3.71 Å, none at 7.00 Å and all at 8.86 Å", "energy_meV_per_magnetic_atom": 0.0}, {"order": "parallel spins", "energy_meV_per_magnetic_atom": 0}]}, "ground_state": {"method": "r²SCAN", "program": "dft", "energy_above_hull_meV_per_atom": 111}, "notes_on_the_results": {"notes": ["By their coarse meshes of k-points, the list's energies can be several meV off.", "The magnetic order is undecided, since the lowest states are too close to rank with confidence. One of them has a net moment of 7.0 μB per formula unit, and the values are for another. Spins are opposed in all of the Gd–Gd pairs at 3.71 Å. The spins form alternating (1 1 −1) layers, 3.5 Å apart.", "This is the lowest state found from six collinear starts. The list's distances and energies, per Gd, are from rougher runs with fewer k-points, on the structure relaxed from parallel spins. With the full k-points, and relaxed only where that promised a gain, this state lies 2.7 meV per Gd below parallel spins. Relaxing this order promised next to no gain, so its structure is the one to which the parallel start relaxed. The list leaves out further states, from +0.1 up."]}}